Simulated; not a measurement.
{"material": "amorphous SiO₂/largely crystalline HfO₂ with an oxide layer of Cs, at 3.6×10¹⁴ cations/cm²", "family": "thinner and thicker dipole layers between amorphous silica and largely crystalline hafnia", "design": {"dopant": "Cs", "codopant": null, "share": 50, "cations": 4}, "added_cations_1e14_per_cm2": {"Cs": 3.63}, "method": "Learned potentials made this structure. NEP89 quenched the two films, and PET-MAD relaxed them, and then, with every mass set to 25 u, melted the middle of the stack at 5000 K, held it at 3200 K for 4.5 ps, cooled it to 1400 K in 9 ps and then to 100 K, and relaxed it. r²SCAN at 500 eV (PAW, Γ point, dipole correction) then relaxed it for up to 12 steps, towards 0.12 eV/Å. Atoms tagged 0 stayed where the potentials put them, and those tagged 2 moved as one body. The undoped stacks' and crystalline oxides' values were calculated beforehand in the DFT code, with the same PAW files. A threshold shift is the vacuum step of a blank, which is the same stack with a layer of HfO₂, less this stack's. The blank's layer has as many cations as this one. What HSE06 adds to the blank is taken from a blank with eight. No cell was tested for whether bonds still join the silica to the hafnia.", "check_against_measurements": "At this dose the method failed its check. With La, Al and Y, mean shifts from the blank were 0.165 V off, where predicting no shift gives 0.166, though the three came out in the measured order. From the stack with no layer, which wasn't the check's zero, they were 0.05 V off. The measured values were interpolated or scaled from other doses, and the other elements and quantities are unchecked at this one. No measured shift was compared for Cs.", "limits": "There is no silicon channel, gate metal or fixed charge, and the layer was put at the interface by hand. The potentials have no explicit long-range electrostatics. PET-MAD's energies favour large dipoles more than r²SCAN's do, so it probably exaggerates differences between layers. The slab's free faces can set its gap. The melt's height is fixed by an assumed volume for each oxide, which the added thickness mostly repeats.", "note": "This is one small glass. Its step scatters from glass to glass by 0.6 to 1.2 V, depending on the layer, so only the mean of many is a prediction. A state's shares are as the DFT code divides it among the atoms, and another division would give other shares.", "zero_of_the_shifts": "The blank only adds HfO₂ to HfO₂, which should shift nothing, yet its vacuum step lies 0.21 ± 0.05 V from that of the stack with no layer, for an unknown cause. So the zero of these shifts is unsure by about that much, and those from the blank were mostly more negative than the measured ones.", "threshold_shift_of_all_cells_V": {"mean": -1.535, "standard_error": 0.116, "cells": 126, "mean_from_the_stack_with_no_layer": -1.317}, "r2SCAN": {"vacuum_step_hafnia_less_silica_eV": -0.815, "slab_gap_eV": 3.985, "highest_filled_state_shares": {"Si": 0.05, "O": 0.92, "Hf": 0.0, "Cs": 0.03}, "lowest_empty_state_shares": {"Si": 0.0, "O": 0.39, "Hf": 0.6, "Cs": 0.0}, "threshold_shift_V": -0.197, "largest_force_left_eV_per_angstrom": 0.05, "dopants": {"Cs": {"effective_coordination_number": 5.83, "oxygen_bond_angstrom": 3.181, "share_of_its_oxygens_on_Si": 0.77, "share_of_its_oxygens_on_Hf": 0.55}}, "Si_O_Si_bridges": 42, "oxygens_on_one_Si": 11, "O_O_bonds": 0}, "structure_from_the_learned_potentials": {"cell_angstrom": [10.5, 10.5, 29.0], "elements": "Si O Si Si Si O O O O Si O O Si O O O O O Si O O Si O O Si Si O Si O Si O O O O Si O O Si O Si O O O Si Si O Si Si Si O Si O O O Si O O O O O O O O Si O O O O O Si O O Hf O Hf O O O O O O Hf O O O Hf Hf O Hf O O Hf Hf Hf O O Hf O Hf O O Hf Hf Hf O Hf O O O Hf O O Hf Hf Hf O O O O O O Hf O O Hf O O O O O O O O O O Hf O O Hf Hf O O O O O O Cs Cs Cs Cs", "tags": "000010011100010000011100110110011101101110000110110000111001101111001000221212122212212122222111211121122122221122122121122111222221111112111111111111", "positions_angstrom": [[8.664, 9.329, 6.484], [10.185, 8.838, 6.424], [7.684, 6.596, 6.338], [7.259, 2.282, 8.763], [8.751, 8.776, 11.416], [2.057, 10.131, 6.406], [5.978, 1.662, 7.97], [2.957, 5.672, 11.588], [5.103, 7.438, 11.97], [2.78, 2.368, 9.341], [9.453, 3.037, 5.491], [3.985, 9.291, 7.881], [4.941, 5.082, 6.511], [9.623, 8.545, 10.003], [10.035, 4.465, 7.74], [1.264, 8.725, 8.469], [8.048, 9.364, 8.004], [1.68, 3.224, 8.537], [7.469, 8.053, 8.804], [6.229, 9.804, 12.737], [3.685, 7.268, 9.741], [1.343, 2.114, 14.259], [6.226, 5.941, 5.994], [8.746, 0.332, 5.874], [5.288, 4.324, 9.386], [4.246, 6.434, 11.026], [8.416, 2.32, 7.648], [8.547, 1.415, 11.444], [4.159, 3.181, 9.61], [5.539, 1.998, 6.424], [4.389, 0.881, 6.154], [10.062, 6.148, 15.019], [1.31, 7.555, 10.923], [7.702, 1.403, 10.018], [3.386, 0.126, 7.195], [2.242, 1.946, 10.802], [0.661, 5.071, 10.18], [2.026, 5.938, 6.358], [7.844, 2.262, 12.546], [5.803, 8.882, 11.597], [6.787, 3.745, 9.269], [6.88, 1.986, 5.501], [7.811, 8.13, 5.736], [4.512, 8.522, 9.182], [0.859, 4.606, 8.654], [10.11, 1.872, 11.044], [0.98, 1.111, 11.409], [1.22, 8.806, 6.848], [1.365, 5.988, 11.338], [5.328, 5.279, 10.68], [9.922, 4.499, 6.111], [8.8, 5.603, 5.715], [1.813, 5.718, 7.959], [5.887, 7.891, 8.663], [9.199, 6.479, 16.319], [0.712, 5.672, 12.733], [9.029, 7.784, 12.559], [4.932, 5.23, 8.114], [3.539, 5.602, 5.892], [1.11, 10.116, 10.764], [1.194, 1.008, 13.031], [0.9, 5.006, 5.594], [4.849, 9.523, 10.416], [0.733, 8.739, 9.993], [7.297, 8.409, 10.542], [8.825, 10.334, 11.797], [4.967, 3.49, 6.2], [1.839, 7.519, 6.105], [10.366, 6.462, 17.557], [8.409, 1.913, 6.077], [7.998, 6.759, 7.952], [3.024, 1.074, 8.438], [6.15, 5.173, 21.984], [7.262, 3.423, 21.693], [2.104, 8.964, 18.431], [9.983, 10.42, 21.496], [8.071, 5.315, 16.401], [7.593, 1.674, 23.507], [5.649, 6.907, 17.766], [4.784, 1.67, 23.459], [9.982, 3.416, 21.491], [3.486, 10.42, 23.082], [2.35, 3.297, 13.839], [2.014, 10.419, 21.69], [7.264, 10.425, 21.694], [9.747, 6.995, 19.417], [0.899, 1.67, 21.972], [5.764, 5.204, 19.869], [0.9, 8.67, 21.975], [2.342, 8.671, 23.505], [2.341, 1.673, 23.498], [8.738, 3.42, 23.08], [0.9, 5.169, 21.973], [9.839, 3.237, 19.363], [0.471, 3.365, 17.699], [5.65, 3.649, 17.689], [6.151, 8.674, 21.982], [2.952, 3.118, 18.171], [7.128, 8.375, 17.979], [3.201, 0.242, 18.16], [4.734, 10.423, 21.499], [1.716, 1.658, 17.613], [1.804, 5.082, 17.985], [8.738, 10.422, 23.082], [7.595, 5.171, 23.509], [0.967, 4.759, 14.492], [10.036, 1.671, 23.452], [4.785, 5.172, 23.458], [2.013, 6.92, 21.691], [6.148, 1.673, 21.982], [0.82, 1.611, 19.807], [5.507, 1.694, 19.831], [3.487, 6.919, 23.083], [3.484, 3.42, 23.082], [9.889, 0.038, 19.381], [9.981, 6.919, 21.492], [4.784, 8.67, 23.455], [7.909, 6.682, 18.982], [2.341, 5.17, 23.504], [8.818, 1.538, 18.902], [8.245, 4.185, 19.085], [8.74, 6.92, 23.083], [7.594, 8.676, 23.509], [3.556, 8.768, 19.731], [4.592, 3.5, 19.313], [2.07, 5.144, 16.058], [4.733, 6.921, 21.498], [10.036, 5.168, 23.448], [4.733, 3.42, 21.5], [2.013, 3.422, 21.687], [10.036, 8.666, 23.451], [8.798, 8.931, 19.05], [2.619, 7.138, 17.948], [1.747, 1.345, 15.637], [0.711, 8.587, 19.828], [4.94, 10.354, 19.262], [0.474, 5.214, 19.769], [7.262, 6.924, 21.699], [6.914, 5.112, 18.011], [4.408, 6.899, 19.368], [0.625, 10.322, 17.766], [6.032, 8.629, 19.855], [3.3, 5.212, 19.415], [8.422, 7.912, 16.438], [10.483, 2.995, 14.559], [6.102, 10.052, 17.685], [7.906, 5.201, 12.957], [7.931, 1.354, 15.494], [4.888, 1.922, 12.602], [0.623, 8.745, 14.211]]}, "structure_after_r2SCAN": {"cell_angstrom": [10.5, 10.5, 29.0], "elements": "Si O Si Si Si O O O O Si O O Si O O O O O Si O O Si O O Si Si O Si O Si O O O O Si O O Si O Si O O O Si Si O Si Si Si O Si O O O Si O O O O O O O O Si O O O O O Si O O Hf O Hf O O O O O O Hf O O O Hf Hf O Hf O O Hf Hf Hf O O Hf O Hf O O Hf Hf Hf O Hf O O O Hf O O Hf Hf Hf O O O O O O Hf O O Hf O O O O O O O O O O Hf O O Hf Hf O O O O O O Cs Cs Cs Cs", "tags": "000010011100010000011100110110011101101110000110110000111001101111001000221212122212212122222111211121122122221122122121122111222221111112111111111111", "positions_angstrom": [[8.664, 9.329, 6.484], [10.185, 8.838, 6.424], [7.684, 6.596, 6.338], [7.259, 2.282, 8.763], [8.733, 8.712, 11.396], [2.057, 10.131, 6.406], [5.978, 1.662, 7.97], [2.937, 5.642, 11.563], [5.058, 7.424, 11.968], [2.759, 2.352, 9.358], [9.453, 3.037, 5.491], [3.985, 9.291, 7.881], [4.941, 5.082, 6.511], [9.589, 8.458, 9.974], [10.035, 4.465, 7.74], [1.264, 8.725, 8.469], [8.048, 9.364, 8.004], [1.68, 3.224, 8.537], [7.469, 8.053, 8.804], [6.251, 9.737, 12.75], [3.668, 7.272, 9.728], [1.237, 1.794, 14.286], [6.226, 5.941, 5.994], [8.746, 0.332, 5.874], [5.27, 4.311, 9.384], [4.213, 6.425, 11.01], [8.416, 2.32, 7.648], [8.529, 1.358, 11.449], [4.142, 3.169, 9.62], [5.539, 1.998, 6.424], [4.389, 0.881, 6.154], [9.8, 5.66, 15.007], [1.265, 7.504, 10.936], [7.711, 1.388, 10.003], [3.386, 0.126, 7.195], [2.207, 1.899, 10.808], [0.635, 5.048, 10.185], [2.026, 5.938, 6.358], [7.795, 2.179, 12.551], [5.796, 8.848, 11.596], [6.776, 3.74, 9.269], [6.88, 1.986, 5.501], [7.811, 8.13, 5.736], [4.512, 8.522, 9.182], [0.859, 4.606, 8.654], [10.094, 1.83, 11.091], [0.955, 1.023, 11.402], [1.22, 8.806, 6.848], [1.333, 5.941, 11.372], [5.309, 5.282, 10.665], [9.922, 4.499, 6.111], [8.8, 5.603, 5.715], [1.813, 5.718, 7.959], [5.887, 7.891, 8.663], [8.926, 5.868, 16.331], [0.73, 5.56, 12.779], [8.988, 7.693, 12.52], [4.932, 5.23, 8.114], [3.539, 5.602, 5.892], [1.067, 10.076, 10.682], [1.155, 0.756, 13.0], [0.9, 5.006, 5.594], [4.853, 9.514, 10.423], [0.704, 8.676, 9.979], [7.276, 8.38, 10.538], [8.817, 10.269, 11.756], [4.967, 3.49, 6.2], [1.839, 7.519, 6.105], [10.07, 5.846, 17.578], [8.409, 1.913, 6.077], [7.998, 6.759, 7.952], [3.024, 1.074, 8.438], [5.851, 4.545, 22.0], [6.963, 2.795, 21.709], [1.831, 8.349, 18.457], [9.684, 9.792, 21.512], [7.832, 4.669, 16.408], [7.294, 1.046, 23.523], [5.371, 6.292, 17.774], [4.485, 1.042, 23.475], [9.683, 2.788, 21.508], [3.187, 9.792, 23.098], [2.27, 2.977, 13.921], [1.715, 9.791, 21.706], [6.964, 9.797, 21.71], [9.461, 6.385, 19.434], [0.599, 1.042, 21.989], [5.497, 4.582, 19.874], [0.601, 8.042, 21.991], [2.043, 8.043, 23.521], [2.042, 1.045, 23.515], [8.439, 2.792, 23.096], [0.601, 4.541, 21.99], [9.559, 2.624, 19.389], [0.199, 2.75, 17.725], [5.391, 3.047, 17.686], [5.852, 8.046, 21.998], [2.689, 2.516, 18.188], [6.836, 7.782, 17.992], [2.922, -0.363, 18.182], [4.435, 9.795, 21.516], [1.458, 1.062, 17.635], [1.536, 4.452, 18.033], [8.438, 9.794, 23.098], [7.296, 4.543, 23.526], [0.843, 4.446, 14.46], [9.737, 1.043, 23.468], [4.485, 4.544, 23.474], [1.713, 6.292, 21.708], [5.849, 1.045, 21.999], [0.546, 0.988, 19.82], [5.228, 1.074, 19.845], [3.188, 6.291, 23.1], [3.185, 2.792, 23.099], [9.618, -0.58, 19.388], [9.682, 6.291, 21.508], [4.485, 8.042, 23.471], [7.624, 6.086, 19.007], [2.042, 4.542, 23.52], [8.548, 0.925, 18.923], [7.987, 3.586, 19.069], [8.441, 6.293, 23.099], [7.295, 8.049, 23.525], [3.269, 8.161, 19.755], [4.34, 2.884, 19.319], [1.812, 4.678, 16.122], [4.434, 6.293, 21.515], [9.737, 4.54, 23.465], [4.434, 2.792, 21.516], [1.714, 2.794, 21.703], [9.737, 8.038, 23.467], [8.518, 8.325, 19.038], [2.355, 6.525, 18.017], [1.522, 0.929, 15.638], [0.423, 7.981, 19.838], [4.652, 9.741, 19.278], [0.196, 4.596, 19.788], [6.963, 6.296, 21.715], [6.636, 4.528, 18.022], [4.128, 6.289, 19.387], [0.357, 9.727, 17.759], [5.738, 8.002, 19.864], [3.035, 4.588, 19.448], [8.104, 7.275, 16.447], [10.366, 2.676, 14.499], [5.801, 9.444, 17.703], [7.77, 5.122, 12.821], [7.74, 1.478, 15.616], [4.828, 1.81, 12.69], [0.144, 8.562, 14.54]]}, "run_times": ["melt and quench of 2 cells with the learned potential PET-MAD, 64 runs (150 atoms): 2,106 to 4,467 s each on 4 vCPUs (AMD EPYC, Intel Xeon).", "r²SCAN relaxation, 127 runs (150 atoms): 109 to 1,030 s each on 16 vCPUs (AMD EPYC, Intel Xeon).", "HSE06 single point, 4 runs (150 atoms): 405 to 669 s each on 16 vCPUs (AMD EPYC, Intel Xeon)."]}